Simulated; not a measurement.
{"formula": "Y3Ga5", "space_group": "Pnma", "property": "surface energy and work function", "of": {"face": "(1 0 0)", "termination": "Ga, with Ga at 0.56 Å and 2 Y at 1.11 Å beneath it as cut"}, "method": {"name": "r²SCAN on a slab", "program": "dft", "known_error": "In our r²SCAN tests, work functions were 0.2 eV too low on average and up to 0.7 (37 faces of 16 crystals), and five elements' mean surface energies within 21% of measurement; compounds' are untested."}, "notes": ["The surface stress is rough: in our test on one face of a metal, it went from 0.8 to 1.9 N/m with the mesh and the thickness.", "The cut parts a slightly buckled plane of atoms, and a face that ends in the whole plane can have very different values.", "The cut breaks 27.1 Y–Ga (2.85 to 3.32 Å) and 3.4 Ga–Ga (3.08 Å) bonds per nm², for the two new faces together.", "The slab is bare and stoichiometric. A learned potential (PET-OMat) chose its cut and starting positions, from which r²SCAN relaxed it. A reconstruction may have been missed, and no other thickness was tried."], "caution": "The crystal's structure or ground state is in some doubt; see the notes after the results.", "values": {"surface_energy_J_per_m2": 1.22, "work_function_eV": 3.58, "tensile_surface_stress_averaged_over_directions_N_per_m": 0.7, "outer_atoms_move_out_from_slab_middle_A": {"Ga": -0.1}}, "structure": {"cell": {"a": 11.437, "b": 9.62, "c": 6.13}, "sites": [["Y", "4c", 0.0785, 0.25, 0.149], ["Y", "8d", 0.1489, 0.5115, 0.6118], ["Ga", "4c", 0.0043, 0.25, 0.6286], ["Ga", "4c", 0.2539, 0.25, 0.819], ["Ga", "4c", 0.3031, 0.25, 0.4058], ["Ga", "8d", 0.0892, 0.5553, 0.1284]], "relaxed_in": "r²SCAN", "starting_structure": "a calculated one from the Materials Cloud three-dimensional crystals database, as copied in the data set Massive Atomic Diversity", "slab": {"atoms": 32, "thickness_A": 11.4, "surface_cell": {"a": 6.13, "b": 9.62, "gamma": 90.0}}}, "ground_state": {"method": "r²SCAN", "program": "dft", "energy_above_hull_meV_per_atom": 30, "magnetic_order": "none"}, "notes_on_the_results": {"notes": ["Another cut of this face gives 1.23 J/m².", "The remaining notes are on the crystal's structure and ground state.", "Learned potentials relaxed some other structures of this formula and put them higher, and DFT didn't calculate them, so one may still be lower."]}, "run_times": {"this_property": ["The learned potential PET-OMat, first guess at the structure, which DFT may not use (32 atoms): 11 s on 4 vCPUs (AMD EPYC).", "The learned potential PET-OMat, screening and relaxations of candidate slabs, 5 runs: from 38 s (at most 112 atoms, 1 face) to 4.9 min (at most 112 atoms, 12 faces) on 16 vCPUs, summing to 11 min.", "r²SCAN relaxation in a fixed cell, 5 runs (cell with vacuum): from 55 s (32 atoms, 24 k-points, 5 steps) to 5.4 min (64 atoms, 24 k-points, 7 steps) on 16 vCPUs (Intel Xeon), summing to 14 min.", "r²SCAN single point, 8 runs: from 25 s (32 atoms, 54 k-points, cell with vacuum) to 4.4 min (64 atoms, 45 k-points, cell with vacuum) on 16 vCPUs, summing to 12 min.", "Together these used 9.7 vCPU-hours.", "These runs were for 5 cuts of its faces together."]}}